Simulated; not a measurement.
{"formula": "AgPdF4", "space_group": "C2/m", "property": "magnetic ground state among collinear orders", "method": {"name": "r²SCAN", "program": "dft", "known_error": "On insulators without a U in our tests, it told rightly whether a magnet has a net moment or is an antiferromagnet in 124 of 135, missed measured ordered moments by 0.4 μB on average, and gave an order to 9 of 22 that really have none. Its competing phases and elements may have used one too. Put on one zero, their energies agreed within 0.13 meV per atom in nine of ten, but about one magnetic run in fifty ended in another state."}, "notes": ["The moments are spins alone, and a site's is that within a sphere whose radius is about 0.4 of its atom's shortest bond.", "A label such as F2 counts that element's sites, in the structure's order."], "caution": "Some of these results are doubtful; see the notes after them.", "values": {"magnetic_order": "antiferromagnetic", "kind_of_order_is_decided_in_this_method": true, "net_moment_μB_per_formula_unit": 0.0, "site_moments_μB": {"Pd": [0.63, -0.63], "F2": [0.06, -0.06]}, "list_of_orders": [{"order": "the ground state's order (spins opposed in all of the Pd–Pd pairs at 3.32 Å, half at 5.17 Å and all at 7.25 Å)", "energy_meV_per_magnetic_atom": -11.1}, {"order": "spins opposed in all of the Pd–Pd pairs at 3.32 Å, 1/4 at 5.17 Å and half at 7.25 Å", "energy_meV_per_magnetic_atom": -11.0}, {"order": "spins opposed in all of the Pd–Pd pairs at 3.32 Å, none at 5.17 Å and none at 7.25 Å", "energy_meV_per_magnetic_atom": -10.8}, {"order": "spins opposed in all of the Pd–Pd pairs at 3.32 Å, half at 5.17 Å and none at 7.25 Å", "energy_meV_per_magnetic_atom": -10.8}, {"order": "parallel spins", "energy_meV_per_magnetic_atom": 0}]}, "structure": {"cell": {"a": 7.302, "b": 7.211, "c": 3.362, "beta": 91.05}, "sites": [["Ag", "2a", 0, 0, 0], ["Pd", "2d", 0, 0.5, 0.5], ["F", "4h", 0, 0.2284, 0.5], ["F", "4i", 0.324, 0, 0.0283]], "relaxed_in": "r²SCAN", "starting_structure": "a calculated one, made by putting other elements into a structure from the Materials Project or the Crystallography Open Database and relaxing it with the learned potential PET-OMat"}, "ground_state": {"method": "r²SCAN", "program": "dft", "energy_above_hull_meV_per_atom": 31}, "notes_on_the_results": {"notes": ["By their coarse meshes of k-points, the list's energies can be several meV off.", "Another structure of this formula, one from Alexandria in space group P2_1/c, lies 19 meV per atom below the crystal.", "Spins are opposed in all of the Pd–Pd pairs at 3.36 Å. The spins form alternating (1 1 −1) layers, 2.8 Å apart.", "This is the lowest state found from 11 collinear starts. The list's distances and energies, per Pd, are from rougher runs with fewer k-points, on the structure relaxed from parallel spins. With the two compared states relaxed and with the full k-points, this state lies 17.7 meV per Pd below parallel spins. The list leaves out further states, from −10.0 up.", "Without a U, the gap in r²SCAN of a compound with moments on an open d shell can be several times too narrow."]}}